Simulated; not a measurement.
{"property": "capture of carriers at a defect's level", "host": "β-Si₃N₄", "formula": "Si3N4", "space_group": "P6_3/m", "defect": "C on a site of Si next to Ge on a site of Si", "symbol": "C_Si–Ge_Si", "level": "(+1/0)", "series": ["Capture at the levels of C_Si–Ge_Si in β-Si₃N₄", "Capture at the (+1/0) level of C_Si in β-Si₃N₄, alone and with a neighbouring defect", "Capture at the (+1/0) level of Ge_Si in β-Si₃N₄, alone and with a neighbouring defect"], "method": "Every value is calculated by DFT, and not measured, in our plane-wave PAW DFT code. Each is under its method's name: the screened hybrid HSE06; DD-r²SCAN, which is r²SCAN with a share of 1/ε∞ = 0.248 of unscreened exact exchange; the middle-range hybrid HISS; or plain r²SCAN, whose gap is too narrow. The cell has 168 sites, on r²SCAN's lattice, with one mean-value k-point and smooth cutoffs centred on 480 eV (HSE06 and HISS) and 510 eV (DD-r²SCAN and r²SCAN). Each charge's start came from a search of many sites, shapes and spins in r²SCAN and HSE06, on an earlier build. HSE06 relaxed those starts. To find two states that a downhill path joins, one charge's structure is then given the other charge and relaxed. Each method relaxed both states at those spins, and followed each along the line through the minima, with closed shells kept unpolarised. Lower electronic states were searched for at both minima's structures, and not at the other points. The points take a looser SCF tolerance than the default, which moved a test's energy by under 0.2 meV. Where the carrier leaves its orbital on the defect, the difference of the two curves is extended as a straight line. Levels have Kumagai and Oba's correction (Phys. Rev. B 89, 195205), and count from that method's own band edges. The ions beyond the cell are added, as a second vibration that a point charge displaces, to the relaxation energies, Huang–Rhys factors, light, barriers and cross-sections. Cross-sections follow Alkauskas, Yan and Van de Walle (Phys. Rev. B 90, 075202), on each method's anharmonic curves. All take HSE06's electron–phonon coupling with the bands within 26 meV of the edge, uncorrected for the cell's charge, and a point charge's Sommerfeld factor at HSE06's harmonic mean mass. That analysis is by our own code. There is no spin–orbit coupling, dispersion term, vibrational entropy or narrowing of the gap by vibrations.", "lab_check": {"result": "This kind missed most of the marks that were set before it was compared with measurements. Only its levels passed. The figures are HSE06's, mostly for Si, Ge and GaN, and no gate oxide or silicon nitride was checked.", "levels": "Passed in HSE06 and DD-r²SCAN, and missed in the other two. 55 of 57 were found, and missed by 0.13 eV on average (10% of the gap), and by up to 0.67. DD-r²SCAN's missed by 0.13, HISS's by 0.18 and r²SCAN's by 0.28. Differences within a host missed by 0.14 eV, which is 90% of their mean size, though those over 0.2 eV had the right sign in 93% of pairs. The only three in oxides (Ga₂O₃ and ZnO) were all about 0.4 eV too shallow (34 to 71% of their depth). HSE06's gaps of GaN and AlN are 8% too narrow, and the other hybrids' 5 to 16% too wide. Oxides' gaps may be further off.", "relaxation_energies": "Missed. 20 were too large by 0.17 eV on average (53% of the measured mean), as an offset and not a factor, and the other hybrids' were larger still. In GaN about 0.07 eV of that comes from how the measured ones are defined. Changes within a host were good to 28%, and those over 0.1 eV had the right sign in 96% of pairs. Ten phonon energies were 37% too low, largely as they leave out the ions beyond the cell.", "light": "Missed. All 16 energies were too low, by 0.45 eV on average (17%; DD-r²SCAN's missed by 12% and HISS's by 11%) and by up to 1.3 in ZnO, though changes over 0.2 eV within a host all had the right sign. Ten widths in GaN were within 11% on average, but their order was unreliable.", "cross_sections": "Missed badly. 30 of 44 got a value. The 16 that release under three times their relaxation energy were off by a median factor of 10, and by up to 10⁵. The other 14 were off by a median factor of about 6,000, and by up to 10¹⁰ or more, nearly all too low, as were all 7 at attractive centres.", "barriers": "Missed. The cross-sections' own had a value for only 11, which missed by 0.02 eV on average, or as much as their size. Of the 16 classical barriers on the curves, 8 were under 0.1 eV, and the rest were 0.12 to 2.3 eV. So a high barrier or a small cross-section here doesn't show that the real capture is slow."}, "known_error": "A random sample, of 69 levels of 25 defects, was repeated in HSE06 in a cell about twice as large, at one k-point. In gaps over 2 eV the levels moved by 0.3% of the gap on average, the relaxation energies by 1.5% of their mean and the barriers by 5% of theirs. In narrower gaps those were 1.3%, 7% and 27%, the last mostly in a few cases. Cross-sections typically moved under twofold, but at worst by over 10⁵ (in Ge). By the later, fuller set of those repeats, about one in nine distances between the minima, and one in seven Huang–Rhys factors, moved by 10% or more. Searching 26 crossings in all coordinates changed their barriers by about 20% of their mean, and lowered 5 by over 0.1 eV. In a small cell, VASP's HSE06 repeated 172 sums of the two relaxation energies to 0.3% of their mean in the wider gaps, and to 0.5% in the narrower. In one more it ended in another electronic state, and was 55% higher. A barrier that rests on an extended curve is rough. Searching 61 defects again, with three times the random moves, found a lower state at 7 of their 183 stable charges (4%).", "definitions": "Q is the mass-weighted distance along the straight line from the higher charge's minimum (x = 0) to the lower's (x = 1). A charge's relaxation energy is its energy at the other's structure above its own minimum. Its phonon energy is from the cell's curvature along Q about that minimum, and its Huang–Rhys factor counts the phonons in its relaxation. A barrier on the curves is the least classical energy at which the two states meet, with the carrier at its band's edge. Tunnelling or a crossing off the line can make a real activation energy far lower, and a repulsive centre's field adds to it. Marcus's is (released − λ)²/4λ, for the mean relaxation energy λ, where the two are within twofold. A capture is inverted if it releases more than the final charge's relaxation energy. Light's energies are vertical ones, between the level and that band's edge. They're given where they lie in the gap and both charges keep the carrier on the defect, and don't show that it glows. A width is at half height, for a Gaussian. It takes one vibration along the line for all those in the cell, and so is narrower than they would give wherever soft and stiff ones both take part. A cross-section is for direct capture by many phonons alone, into one final structure, and is the coefficient over √(3kT/m), with the density-of-states mass. It leaves out capture through excited or hydrogen-like states, other vibrations, Auger capture and light, so a real one can be far larger. The carrier is taken to be in its band, though many oxides trap holes by themselves. A host's atom between the sites, with an empty site beside it, has sometimes just swung aside by about 1 Å, with its bonds whole. A small v is a vacancy.", "notes_with_values_in_HSE06_unless_they_name_another_method": ["Some of these results are doubtful; see the notes after them."], "band_gap_eV": {"HSE06": 5.77, "DD-r²SCAN": 6.95, "HISS": 6.62, "r²SCAN": 4.99}, "level_above_valence_band_eV": {"HSE06": 0.59, "DD-r²SCAN": 1.32, "HISS": 1.17, "r²SCAN": 0.14}, "distance_between_the_minima_u½Å": {"HSE06": 4.0, "DD-r²SCAN": 4.01, "HISS": 4.05, "r²SCAN": 3.89}, "longest_move_of_an_atom_Å": {"HSE06": 0.68, "DD-r²SCAN": 0.69, "HISS": 0.69, "r²SCAN": 0.67}, "part_of_each_relaxation_energy_from_ions_beyond_the_cell_eV": 0.21, "states": [{"charge": 1, "net_spin_μB": 1, "structure_in_HSE06": "One C lies 0.70 Å from a 4-fold site of Si, with 3 N at 1.37 to 1.39 Å. One Ge lies on a 4-fold site of Si, with 4 N at 1.80 to 1.91 Å. Those two atoms are 2.90 Å apart.", "relaxation_is_a_rough_one_from_an_extended_curve_in": "HSE06, DD-r²SCAN, HISS and r²SCAN", "relaxation_energy_eV": {"HSE06": 1.4, "DD-r²SCAN": 1.58, "HISS": 1.69, "r²SCAN": 1.19}, "phonon_energy_meV": {"HSE06": 40, "DD-r²SCAN": 43, "HISS": 44, "r²SCAN": 39}, "Huang_Rhys_factor": {"HSE06": 31.0, "DD-r²SCAN": 34.0, "HISS": 36.0, "r²SCAN": 27.0}}, {"charge": 0, "net_spin_μB": 0, "structure_in_HSE06": "One C lies on a 4-fold site of Si, with 4 N at 1.50 to 1.54 Å. One Ge lies on a 4-fold site of Si, with 4 N at 1.81 to 1.85 Å. Those two atoms are 2.85 Å apart.", "relaxation_energy_eV": {"HSE06": 1.54, "DD-r²SCAN": 1.51, "HISS": 1.61, "r²SCAN": 1.37}, "phonon_energy_meV": {"HSE06": 70, "DD-r²SCAN": 70, "HISS": 74, "r²SCAN": 66}, "Huang_Rhys_factor": {"HSE06": 21.0, "DD-r²SCAN": 20.0, "HISS": 21.0, "r²SCAN": 19.0}}], "electron_capture": {"reaction": "C_Si–Ge_Si(+1) + e⁻ → C_Si–Ge_Si(0)", "centre": "attractive", "energy_released_eV": {"HSE06": 5.17, "DD-r²SCAN": 5.63, "HISS": 5.46, "r²SCAN": 4.85}, "barrier_on_the_curves_eV": {"HSE06": "not found, as the level stops moving", "DD-r²SCAN": "not found, as the level stops moving", "HISS": "not found, as the level stops moving", "r²SCAN": "not found, as the level stops moving"}, "Marcus's_barrier_eV": {"HSE06": 2.33, "DD-r²SCAN": "over 2.5", "HISS": 2.19, "r²SCAN": 2.48}, "emitted_light_eV": {"HSE06": 3.63, "DD-r²SCAN": 4.12, "HISS": 3.85, "r²SCAN": 3.48}, "its_width_at_0_K_eV": {"HSE06": 0.44, "DD-r²SCAN": 0.43, "HISS": 0.43, "r²SCAN": 0.44}, "no_cross_section": "The curves give none."}, "hole_capture": {"reaction": "C_Si–Ge_Si(0) + h⁺ → C_Si–Ge_Si(+1)", "centre": "neutral", "energy_released_eV": {"HSE06": 0.59, "DD-r²SCAN": 1.32, "HISS": 1.17, "r²SCAN": 0.14}, "barrier_rests_on_an_extended_curve_in": "HSE06, DD-r²SCAN, HISS and r²SCAN", "barrier_on_the_curves_eV": {"DD-r²SCAN": 0.04}, "Marcus's_barrier_eV": {"HSE06": 0.13, "DD-r²SCAN": 0.01, "HISS": 0.04, "r²SCAN": 0.25}, "absorbed_light_that_frees_the_carrier_eV": {"HSE06": 2.14, "DD-r²SCAN": 2.83, "HISS": 2.77, "r²SCAN": 1.51}, "direct_multiphonon_cross_section_at_300_K_cm²": {"HSE06": 3.7e-19, "DD-r²SCAN": 7.1e-15, "HISS": 2.1e-16, "r²SCAN": 5e-22}, "its_range_among_the_hybrids_in_decades": 4.3, "in_HSE06": {"coupling_eV_per_u½Å": 0.018, "coupling_taken_at": "C_Si–Ge_Si(+1)", "Sommerfeld_factor_at_300_K": 1.0, "coefficient_at_300_K_cm³_per_s": 4.3e-12, "cross_section_cm²": {"150 K": 3.1e-22, "450 K": 6.3e-18}, "its_activation_energy_near_300_K_eV": 0.21}}, "agreement_between_methods": {"the_level_lies": {"in the gap's lower half": "HSE06, DD-r²SCAN, HISS and r²SCAN"}, "the_electron's_capture_is": {"inverted": "HSE06, DD-r²SCAN, HISS and r²SCAN"}, "the_hole's_capture_is": {"not inverted": "HSE06, DD-r²SCAN, HISS and r²SCAN"}, "range_of_λ_among_the_hybrids_as_percent_of_its_mean": 12}, "atoms_in_HSE06": {"orbital_that_takes_the_carrier": "By Löwdin's projections at x = 0.5 and one k-point, which can make like atoms differ, it has 66% on N7 (mostly p), 9% on N5 (mostly p) and 7% on N8 (mostly p), and 3% on the half of the atoms that is furthest from the defect.", "bonds_and_near_distances_that_change_most_Å_from_+1_to_0": ["N7–C1 2.550 → 1.527", "N1–C1 1.374 → 1.544", "N3–C1 1.394 → 1.519", "N2–C1 1.386 → 1.503", "Si1–N3 1.826 → 1.770", "N2–Ge1 1.907 → 1.855"], "columns": "atom | place at x = 0, in Å from the defect's middle | move to x = 1, in Å | moments at x = 0 and 1, in μB | Bader charges likewise", "nearest_atoms": ["C1 | -0.30 0.16 -1.41 | 0.60 -0.33 0.01 | 0.00 0.00 | 1.47 1.23", "Ge1 | 0.30 -0.16 1.41 | 0.05 0.00 0.04 | 0.00 0.00 | 2.25 2.25", "N1 | -1.08 -0.97 -1.39 | 0.14 -0.13 0.01 | 0.00 0.00 | -1.84 -1.90", "N2 | 0.04 0.79 -0.22 | 0.24 -0.07 0.04 | 0.00 0.00 | -1.63 -1.65", "N3 | 0.04 0.75 -2.63 | 0.23 -0.08 -0.04 | 0.00 0.00 | -1.82 -1.88", "N4 | -1.14 -1.23 1.53 | 0.02 0.02 0.00 | 0.00 0.00 | -2.18 -2.18", "N5 | 1.77 -1.24 1.38 | 0.01 -0.03 0.14 | 0.07 0.00 | -2.09 -2.16", "N6 | 0.29 0.81 2.97 | 0.02 0.00 0.04 | 0.00 0.00 | -2.14 -2.16", "N7 | 1.80 -1.28 -1.35 | -0.27 0.21 -0.02 | 0.67 0.00 | -1.69 -1.88", "Si1 | 0.28 -0.18 -4.18 | 0.06 -0.01 -0.03 | 0.01 0.00 | 3.17 3.18", "N8 | 1.69 -1.18 -4.14 | 0.01 -0.03 -0.13 | 0.06 0.00 | -2.35 -2.40"]}, "curves_in_HSE06": {"columns": "x | Q in u½Å | the cell's energy in eV above its own minimum, of C_Si–Ge_Si(+1) | of C_Si–Ge_Si(0). Brackets mark a point that the curve leaves out, as one charge's electrons are changing their state there or before it, and a dash one that wasn't obtained.", "points": ["-0.84 | -3.36 | 2.595 | 4.507", "-0.62 | -2.48 | 1.399 | 3.237", "-0.41 | -1.65 | 0.609 | 2.344", "-0.22 | -0.90 | 0.174 | 1.774", "0.00 | 0.00 | 0.000 | 1.336", "0.17 | 0.67 | 0.082 | 1.115", "0.33 | 1.33 | 0.286 | 0.919", "0.50 | 2.00 | 0.536 | 0.700", "0.67 | 2.66 | 0.743 | 0.435", "0.83 | 3.33 | (0.823) | 0.155", "1.00 | 4.00 | (0.772) | 0.000", "1.18 | 4.70 | (1.136) | 0.366", "1.22 | 4.86 | (1.386) | 0.618", "1.30 | 5.20 | (2.219) | 1.457", "1.37 | 5.48 | (3.438) | 2.683"]}, "host_crystal": {"primitive_cell_Å": ["0.0000 0.0000 -2.9061", "3.8027 -6.5865 0.0000", "-7.6055 0.0000 0.0000"], "supercell_matrix": [[0, 2, 1], [0, 1, -1], [-4, -1, 0]], "nearest_image_Å": 13.2, "means_over_directions_in_r²SCAN": {"optical_permittivity": 4.02, "static_permittivity": 7.75, "mean_longitudinal_optical_phonon_meV": 130}, "masses_of_one_band_and_valley_in_HSE06": {"electron": {"density_of_states": 0.71, "harmonic_mean": 0.47}, "hole": {"density_of_states": 1.0, "harmonic_mean": 0.96}}}, "notes_on_the_results": {"notes_with_values_in_HSE06_unless_they_name_another_method": ["This C_Si–Ge_Si(0) lies 0.04 eV above the lowest that was found at that charge. The level between the two charges' lowest states is at 0.56 eV from the valence band's edge.", "In HSE06, DD-r²SCAN, HISS and r²SCAN the level stops moving along the line before it reaches the conduction band. An excited state, which an extended curve may follow, or other motions could still take it there, so this doesn't show that electrons are captured slowly.", "In HSE06, DD-r²SCAN, HISS and r²SCAN an atom moves by over 0.6 Å, so one straight vibration describes the change only roughly."]}, "run_times": ["HSE06 relaxation and search for lower electronic states in our DFT code, 3 runs (168 atoms): 19 to 24 s each on one H100.", "HSE06 in our DFT code: both charges' relaxations, the points of both curves, and the searches for lower electronic states (168 atoms): 151 s on one H100.", "HSE06 relaxation of the perfect supercell, and band edges in the primitive cell, in our DFT code (168 atoms): 27 s on one H200.", "HSE06 electron–phonon couplings with the band edges in our DFT code (168 atoms): 81 s on one H100.", "DD-r²SCAN in our DFT code: both charges' relaxations, the points of both curves, and the searches for lower electronic states (168 atoms): 192 s on one H100.", "DD-r²SCAN relaxation of the perfect supercell, and band edges in the primitive cell, in our DFT code (168 atoms): 17 s on one H200.", "HISS in our DFT code: both charges' relaxations, the points of both curves, and the searches for lower electronic states (168 atoms): 217 s on one H100.", "HISS relaxation of the perfect supercell, and band edges in the primitive cell, in our DFT code (168 atoms): 37 s on one H200.", "r²SCAN in our DFT code: both charges' relaxations, the points of both curves, and the searches for lower electronic states (168 atoms): 609 s on 32 vCPUs (AMD EPYC 9755).", "r²SCAN relaxation of the perfect supercell, and band edges in the primitive cell, in our DFT code (168 atoms): 12 s on 32 vCPUs (AMD EPYC)."]}